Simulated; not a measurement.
{"material": "NiSi₂ on ZnSe(110)", "family": "semiconductors under one contact", "design": {"semiconductor": "ZnSe", "face": "(110)", "contact": "NiSi2"}, "name": "NiSi₂ on ZnSe(110)", "semiconductor": "ZnSe", "semiconductor_face": "(110)", "contact": "NiSi2", "contact_structure": "fluorite type", "contact_space_group": "Fm-3m", "spin": "none, so any magnetic order is left out", "terminating_element": null, "segregated_element": null, "method": "Periodic cells of alternating semiconductor and contact, each with two interfaces and its own orientation of the contact, which takes the strain. The learned potential PET-MAD chose each cell's endings and arrangement. Our DFT code then relaxed all but the semiconductor's middle in r²SCAN (PAW, 480 eV). A barrier joins r²SCAN's Fermi level to the bulk's HSE06 band edges through the electrostatic potential in that middle, with spin–orbit coupling in the valence edge. It and the interface energy are means of the cell's two interfaces. The interface energy is against the bulk semiconductor and the strained contact, whose strain energy is the learned potential's, at the chemical potentials given, which are in the middle of any range that is left free, and against the pure element for any added atoms. That with no reservoir has each cell at the potentials that favour it least, of those that the two crystals allow. A relaxation has settled once its forces are under 0.12 eV/Å and the next step promises under 0.03 eV, or once they are under 0.35 eV/Å and two steps have gained under 0.03 eV.", "check_against_measurements": {"summary": "The calculated electron barriers were compared with 84 published values, for cleanly laid metals and a few silicides on 16 semiconductors, and their difference between two semiconductors under one contact was 0.42 eV off (root mean square), or 0.38 eV without two partly finished cases. Diamond, SiC, GaN and ZnO were then set aside, as their barriers had been 0.6 to 1.2 eV off in separate checks of changing the contact, and on the other eleven it was 0.30 eV off, against 0.58 eV for predicting none, with barriers that were 0.16 eV too low on average, and nearly 0.4 eV on ZnS, ZnTe and CdTe. The difference between two contacts on one III–V crystal was worse than predicting none, and so was that between two nitrides or other such compounds on Si or Ge. On Ge, counting a later comparison, six of the seven contacts that were calculated under 0.35 eV measure 0.49 to 0.60. The ordered alloys, InAs, GaSb, AlSb, AlP, BP, BAs, BeTe, CdSe, the polar faces of CdS, compound contacts on any of these but Si and Ge, hole barriers, interface energies and the effect of changing the face are unchecked.", "properties": {"electron barrier": {"bar": "missed, with an error in a change of 0.42 eV, against a bar of 0.40 and 1.50 for predicting no change, once two partly finished cases are counted", "least_change_taken_as_resolved": "0.45 eV"}}, "failed": {"a barrier's change between two contacts on one III–V crystal": "an error in a change of 0.22 eV, against a bar of 0.40 and 0.17 for predicting no change", "a barrier's change between two nitrides or other such compounds on Si or Ge": "an error in a change of 0.36 eV, against a bar of 0.40 and 0.26 for predicting no change"}}, "notes": ["every interface is clean and at 0 K; the search lets the outer 3 to 4 Å of each crystal mix, which for a reactive metal can take up most or all of the contact, as that may be only 11 Å thick", "the search is short and can miss the lowest arrangement, and the barriers have no image lowering or band bending", "the k-mesh is shifted to leave out the zone's centre, so states at a band's very edge aren't sampled; a negative barrier means that the Fermi level lies in the band, and its size is rough", "VASP supplied the band edges' small steps from the k-mesh to the true extrema, and the spin–orbit shift"], "electron_barrier_eV": 1.04, "hole_barrier_eV": 1.25, "hse06_band_gap_eV": 2.29, "interface_energy_J_per_m2": 1.1, "interface_energy_with_no_reservoir_J_per_m2": 1.5, "values_are": "means over the cells", "cells_without_a_result": 0, "barrier_standard_error_eV": 0.14, "barrier_standard_error_is": "from these cells' scatter", "chemical_potentials_against_the_elements_eV": {"Zn": -0.85, "Se": -0.85, "Ni": -0.53, "Si": -0.26}, "cells": [{"contact_face": "(100)", "contact_strains_percent": [5.2, -0.8], "area_angstrom2": 90.8, "formula": "Ni37Se52Si60Zn50", "electron_barrier_eV": 1.18, "hole_barrier_eV": 1.12, "interface_energy_J_per_m2": 1.08, "rough_electron_barriers_at_the_semiconductors_upper_and_lower_faces_from_the_field_in_its_middle_eV": [1.28, 1.08], "k_mesh": [6, 2, 1], "largest_force_eV_per_angstrom": 0.055, "relaxation_settled": true, "thickest_mixed_layer_angstrom": 0.0, "contact_atoms": 97, "contact_atoms_over_3.6_angstrom_from_the_semiconductors": 60, "structure_from_the_learned_potential": {"lattice_angstrom": [[0.0, 5.667, 0.0], [-16.029, 0.0, 0.0], [-5.333, 0.17, 40.145]], "species": ["Ni", "Ni", "Ni", "Ni", "Ni", "Ni", "Si", "Si", "Si", "Si", "Si", "Si", "Si", "Si", "Si", "Si", "Si", "Si", "Ni", "Ni", "Ni", "Ni", "Ni", "Ni", "Ni", "Zn", "Se", "Zn", "Se", "Zn", "Se", "Se", "Se", "Se", "Zn", "Se", "Se", "Zn", "Zn", "Zn", "Zn", "Zn", "Zn", "Zn", "Se", "Se", "Se", "Se", "Se", "Se", "Se", "Se", "Zn", "Zn", "Zn", "Zn", "Se", "Se", "Se", "Se", "Zn", "Zn", "Zn", "Zn", "Se", "Se", "Se", "Se", "Zn", "Zn", "Zn", "Zn", "Se", "Se", "Se", "Se", "Zn", "Zn", "Zn", "Zn", "Se", "Se", "Se", "Se", "Zn", "Zn", "Zn", "Zn", "Se", "Se", "Se", "Se", "Zn", "Zn", "Zn", "Zn", "Se", "Se", "Se", "Se", "Zn", "Zn", "Zn", "Zn", "Se", "Se", "Se", "Se", "Zn", "Zn", "Zn", "Zn", "Zn", "Zn", "Zn", "Zn", "Se", "Se", "Se", "Se", "Se", "Se", "Se", "Zn", "Se", "Zn", "Zn", "Ni", "Ni", "Ni", "Ni", "Ni", "Ni", "Si", "Si", "Si", "Si", "Si", "Si", "Si", "Si", "Si", "Si", "Si", "Si", "Ni", "Ni", "Ni", "Ni", "Ni", "Ni", "Si", "Si", "Si", "Si", "Si", "Si", "Si", "Si", "Si", "Si", "Si", "Si", "Ni", "Ni", "Ni", "Ni", "Ni", "Ni", "Si", "Si", "Si", "Si", "Si", "Si", "Si", "Si", "Si", "Si", "Si", "Si", "Ni", "Ni", "Ni", "Ni", "Ni", "Ni", "Si", "Si", "Si", "Si", "Si", "Si", "Si", "Si", "Si", "Si", "Si", "Si"], "cartesian_positions_angstrom": [[-15.021, 0.427, -16.26], [-1.65, 3.209, -16.265], [-4.373, 0.405, -16.175], [-12.374, 3.216, -16.168], [-7.126, 3.217, -16.162], [-9.735, 0.436, -16.153], [-0.355, 4.703, -14.969], [-2.95, 4.57, -14.914], [-11.071, 4.654, -14.873], [-5.758, 4.564, -14.87], [-8.409, 4.677, -14.838], [-13.744, 4.671, -14.849], [-0.345, 1.772, -14.844], [-2.945, 1.819, -14.806], [-5.768, 1.839, -14.747], [-13.731, 1.821, -14.733], [-11.043, 1.866, -14.69], [-8.432, 1.843, -14.679], [-15.136, 3.292, -13.747], [-4.305, 3.171, -13.709], [-12.38, 0.354, -13.673], [-7.043, 0.365, -13.652], [-1.663, 0.369, -13.691], [-4.342, 0.199, -13.653], [-9.753, 3.403, -13.495], [-13.313, 2.426, -12.215], [-0.514, 4.435, -12.172], [-2.34, 2.694, -12.096], [-7.958, 4.37, -12.11], [-6.165, 2.619, -12.062], [-11.686, 4.33, -12.077], [-4.265, 4.394, -11.713], [-10.006, 1.554, -10.185], [-13.944, 1.344, -10.101], [-16.012, 5.672, -10.079], [-2.006, 1.456, -10.008], [-6.112, 1.413, -9.952], [-8.187, 5.697, -9.956], [-11.813, 5.681, -9.937], [-4.041, 5.845, -9.726], [-10.024, 2.737, -8.08], [-13.995, 2.794, -8.068], [-1.965, 2.868, -7.99], [-6.076, 2.868, -7.984], [-15.991, 4.261, -8.065], [-12.004, 4.214, -8.007], [-8.068, 4.248, -8.003], [-4.016, 4.217, -7.954], [-14.025, 1.417, -6.011], [-10.018, 1.417, -6.011], [-6.011, 1.417, -6.011], [-2.004, 1.417, -6.011], [-12.022, 0.0, -6.011], [-8.014, 0.0, -6.011], [-4.007, 0.0, -6.011], [0.0, 0.0, -6.011], [-12.022, 4.25, -4.007], [-8.014, 4.25, -4.007], [-4.007, 4.25, -4.007], [0.0, 4.25, -4.007], [-10.018, 2.834, -4.007], [-6.011, 2.834, -4.007], [-2.004, 2.834, -4.007], [-14.025, 2.834, -4.007], [-10.018, 1.417, -2.004], [-6.011, 1.417, -2.004], [-2.004, 1.417, -2.004], [-14.025, 1.417, -2.004], [-8.014, 0.0, -2.004], [-4.007, 0.0, -2.004], [0.0, 0.0, -2.004], [-12.022, 0.0, -2.004], [-8.014, 4.25, 0.0], [-4.007, 4.25, 0.0], [0.0, 4.25, 0.0], [-12.022, 4.25, 0.0], [-6.011, 2.834, 0.0], [-2.004, 2.834, 0.0], [-14.025, 2.834, 0.0], [-10.018, 2.834, 0.0], [-6.011, 1.417, 2.004], [-2.004, 1.417, 2.004], [-14.025, 1.417, 2.004], [-10.018, 1.417, 2.004], [-4.007, 0.0, 2.004], [0.0, 0.0, 2.004], [-12.022, 0.0, 2.004], [-8.014, 0.0, 2.004], [-4.007, 4.25, 4.007], [0.0, 4.25, 4.007], [-12.022, 4.25, 4.007], [-8.014, 4.25, 4.007], [-2.004, 2.834, 4.007], [-14.025, 2.834, 4.007], [-10.018, 2.834, 4.007], [-6.011, 2.834, 4.007], [-2.004, 1.417, 6.011], [-14.025, 1.417, 6.011], [-10.018, 1.417, 6.011], [-6.011, 1.417, 6.011], [0.0, 0.0, 6.011], [-12.022, 0.0, 6.011], [-8.014, 0.0, 6.011], [-4.007, 0.0, 6.011], [-12.036, 4.244, 7.962], [-0.037, 4.227, 7.99], [-3.992, 4.23, 8.006], [-7.982, 4.24, 8.046], [-10.016, 2.86, 8.008], [-14.055, 2.838, 8.025], [-5.981, 2.804, 8.055], [-2.008, 2.758, 8.062], [-12.064, 5.79, 9.874], [-3.804, 5.728, 9.912], [-0.196, 5.706, 9.907], [-7.981, 5.671, 10.031], [-9.997, 1.401, 9.994], [-14.153, 1.356, 9.993], [-5.929, 1.375, 10.093], [-1.993, 1.586, 10.164], [-12.216, 3.953, 11.46], [-3.686, 4.421, 12.067], [-15.962, 4.463, 12.105], [-14.223, 2.619, 12.095], [-8.554, 4.52, 12.159], [-10.268, 2.61, 12.13], [-5.329, 2.531, 12.177], [-1.758, 3.533, 13.466], [-9.625, 0.526, 13.649], [-15.112, 0.517, 13.617], [-4.373, 0.482, 13.645], [-12.334, 3.423, 13.696], [-7.118, 3.428, 13.718], [-3.03, 1.995, 14.664], [-0.406, 2.03, 14.662], [-5.717, 1.961, 14.703], [-13.732, 1.946, 14.692], [-11.002, 1.942, 14.742], [-8.371, 1.946, 14.837], [-13.683, 4.858, 14.794], [-11.036, 4.848, 14.834], [-5.744, 4.819, 14.825], [-0.388, 4.799, 14.804], [-3.042, 4.813, 14.846], [-8.373, 4.841, 14.94], [-15.079, 3.396, 16.103], [-1.688, 0.591, 16.124], [-4.356, 3.371, 16.133], [-9.703, 3.385, 16.206], [-12.373, 0.601, 16.184], [-7.02, 0.586, 16.236], [-5.684, 4.794, 17.422], [-3.019, 1.982, 17.388], [-11.052, 4.824, 17.434], [-8.37, 1.984, 17.46], [-0.356, 4.831, 17.411], [-13.728, 2.012, 17.393], [-8.377, 4.818, 17.489], [-5.68, 2.005, 17.437], [-13.727, 4.812, 17.393], [-11.052, 1.991, 17.441], [-3.018, 4.818, 17.415], [-0.356, 1.988, 17.382], [-9.721, 0.57, 18.773], [-7.032, 3.406, 18.774], [-15.044, 0.575, 18.727], [-12.398, 3.419, 18.75], [-4.345, 0.562, 18.738], [-1.681, 3.402, 18.722], [-5.684, 1.977, 20.044], [-3.004, 4.823, 20.04], [-11.061, 1.994, 20.069], [-8.383, 4.81, 20.075], [-0.348, 1.992, 20.041], [-13.721, 4.834, 20.055], [-8.382, 1.994, 20.076], [-5.687, 4.828, 20.041], [-13.72, 1.989, 20.055], [-11.06, 4.82, 20.073], [-3.006, 1.981, 20.038], [-0.348, 4.82, 20.037], [-9.732, 3.402, 21.397], [-7.038, 0.566, 21.356], [-15.057, 3.41, 21.367], [-12.388, 0.574, 21.387], [-4.334, 3.407, 21.333], [-1.668, 0.566, 21.354], [-5.671, 4.826, 22.619], [-2.992, 2.01, 22.665], [-11.066, 4.813, 22.713], [-8.375, 1.967, 22.694], [-0.35, 4.831, 22.687], [-13.74, 1.983, 22.711], [-8.374, 4.822, 22.682], [-5.668, 1.977, 22.649], [-13.742, 4.842, 22.688], [-11.067, 1.984, 22.734], [-3.001, 4.807, 22.681], [-0.354, 1.993, 22.708]]}, "structure_relaxed_in_r2scan": {"lattice_angstrom": [[0.0, 5.667, 0.0], [-16.029, 0.0, 0.0], [-5.319, 0.204, 40.115]], "species": ["Ni", "Ni", "Ni", "Ni", "Ni", "Ni", "Si", "Si", "Si", "Si", "Si", "Si", "Si", "Si", "Si", "Si", "Si", "Si", "Ni", "Ni", "Ni", "Ni", "Ni", "Ni", "Ni", "Zn", "Se", "Zn", "Se", "Zn", "Se", "Se", "Se", "Se", "Zn", "Se", "Se", "Zn", "Zn", "Zn", "Zn", "Zn", "Zn", "Zn", "Se", "Se", "Se", "Se", "Se", "Se", "Se", "Se", "Zn", "Zn", "Zn", "Zn", "Se", "Se", "Se", "Se", "Zn", "Zn", "Zn", "Zn", "Se", "Se", "Se", "Se", "Zn", "Zn", "Zn", "Zn", "Se", "Se", "Se", "Se", "Zn", "Zn", "Zn", "Zn", "Se", "Se", "Se", "Se", "Zn", "Zn", "Zn", "Zn", "Se", "Se", "Se", "Se", "Zn", "Zn", "Zn", "Zn", "Se", "Se", "Se", "Se", "Zn", "Zn", "Zn", "Zn", "Se", "Se", "Se", "Se", "Zn", "Zn", "Zn", "Zn", "Zn", "Zn", "Zn", "Zn", "Se", "Se", "Se", "Se", "Se", "Se", "Se", "Zn", "Se", "Zn", "Zn", "Ni", "Ni", "Ni", "Ni", "Ni", "Ni", "Si", "Si", "Si", "Si", "Si", "Si", "Si", "Si", "Si", "Si", "Si", "Si", "Ni", "Ni", "Ni", "Ni", "Ni", "Ni", "Si", "Si", "Si", "Si", "Si", "Si", "Si", "Si", "Si", "Si", "Si", "Si", "Ni", "Ni", "Ni", "Ni", "Ni", "Ni", "Si", "Si", "Si", "Si", "Si", "Si", "Si", "Si", "Si", "Si", "Si", "Si", "Ni", "Ni", "Ni", "Ni", "Ni", "Ni", "Si", "Si", "Si", "Si", "Si", "Si", "Si", "Si", "Si", "Si", "Si", "Si"], "cartesian_positions_angstrom": [[-15.05, 0.38, -16.256], [-1.668, 3.177, -16.286], [-4.383, 0.376, -16.19], [-12.365, 3.174, -16.174], [-7.154, 3.186, -16.166], [-9.753, 0.39, -16.144], [-0.354, 4.63, -14.949], [-2.957, 4.547, -14.91], [-11.093, 4.617, -14.834], [-5.771, 4.538, -14.862], [-8.432, 4.633, -14.804], [-13.741, 4.63, -14.857], [-0.341, 1.759, -14.848], [-2.909, 1.791, -14.788], [-5.822, 1.826, -14.727], [-13.727, 1.795, -14.755], [-11.051, 1.837, -14.66], [-8.47, 1.827, -14.649], [-15.114, 3.239, -13.736], [-4.307, 3.132, -13.721], [-12.421, 0.335, -13.666], [-7.066, 0.331, -13.654], [-1.636, 0.317, -13.695], [-4.356, 0.24, -13.688], [-9.775, 3.385, -13.452], [-13.238, 2.422, -12.224], [-0.478, 4.428, -12.151], [-2.342, 2.754, -12.092], [-7.968, 4.361, -12.076], [-6.16, 2.658, -12.054], [-11.665, 4.334, -12.034], [-4.269, 4.444, -11.75], [-10.002, 1.567, -10.17], [-13.944, 1.377, -10.097], [-16.003, 5.701, -10.073], [-2.005, 1.479, -10.02], [-6.095, 1.428, -9.955], [-8.175, 5.721, -9.947], [-11.822, 5.707, -9.914], [-4.028, 5.854, -9.729], [-10.018, 2.746, -8.075], [-13.997, 2.806, -8.062], [-1.96, 2.873, -7.996], [-6.071, 2.874, -7.986], [-15.991, 4.275, -8.064], [-12.003, 4.221, -8.001], [-8.058, 4.256, -8.003], [-4.01, 4.225, -7.958], [-14.025, 1.417, -6.011], [-10.018, 1.417, -6.011], [-6.011, 1.417, -6.011], [-2.004, 1.417, -6.011], [-12.022, 0.0, -6.011], [-8.014, 0.0, -6.011], [-4.007, 0.0, -6.011], [0.0, 0.0, -6.011], [-12.022, 4.25, -4.007], [-8.014, 4.25, -4.007], [-4.007, 4.25, -4.007], [0.0, 4.25, -4.007], [-10.018, 2.834, -4.007], [-6.011, 2.834, -4.007], [-2.004, 2.834, -4.007], [-14.025, 2.834, -4.007], [-10.018, 1.417, -2.004], [-6.011, 1.417, -2.004], [-2.004, 1.417, -2.004], [-14.025, 1.417, -2.004], [-8.014, 0.0, -2.004], [-4.007, 0.0, -2.004], [0.0, 0.0, -2.004], [-12.022, 0.0, -2.004], [-8.014, 4.25, 0.0], [-4.007, 4.25, 0.0], [0.0, 4.25, 0.0], [-12.022, 4.25, 0.0], [-6.011, 2.834, 0.0], [-2.004, 2.834, 0.0], [-14.025, 2.834, 0.0], [-10.018, 2.834, 0.0], [-6.011, 1.417, 2.004], [-2.004, 1.417, 2.004], [-14.025, 1.417, 2.004], [-10.018, 1.417, 2.004], [-4.007, 0.0, 2.004], [0.0, 0.0, 2.004], [-12.022, 0.0, 2.004], [-8.014, 0.0, 2.004], [-4.007, 4.25, 4.007], [0.0, 4.25, 4.007], [-12.022, 4.25, 4.007], [-8.014, 4.25, 4.007], [-2.004, 2.834, 4.007], [-14.025, 2.834, 4.007], [-10.018, 2.834, 4.007], [-6.011, 2.834, 4.007], [-2.004, 1.417, 6.011], [-14.025, 1.417, 6.011], [-10.018, 1.417, 6.011], [-6.011, 1.417, 6.011], [0.0, 0.0, 6.011], [-12.022, 0.0, 6.011], [-8.014, 0.0, 6.011], [-4.007, 0.0, 6.011], [-12.032, 4.252, 7.967], [-0.035, 4.232, 7.988], [-3.99, 4.238, 8.003], [-7.982, 4.254, 8.046], [-10.012, 2.868, 8.012], [-14.054, 2.848, 8.024], [-5.981, 2.819, 8.046], [-2.007, 2.761, 8.061], [-12.055, 5.809, 9.875], [-3.817, 5.749, 9.898], [-0.2, 5.718, 9.901], [-7.966, 5.698, 10.026], [-9.99, 1.426, 10.008], [-14.149, 1.366, 9.983], [-5.93, 1.409, 10.086], [-1.996, 1.596, 10.159], [-12.21, 3.992, 11.482], [-3.684, 4.425, 12.047], [-15.965, 4.469, 12.091], [-14.22, 2.643, 12.079], [-8.519, 4.537, 12.153], [-10.249, 2.646, 12.13], [-5.264, 2.512, 12.189], [-1.762, 3.526, 13.455], [-9.608, 0.512, 13.666], [-15.083, 0.509, 13.623], [-4.398, 0.48, 13.657], [-12.311, 3.383, 13.7], [-7.1, 3.399, 13.723], [-3.026, 1.987, 14.659], [-0.414, 2.011, 14.636], [-5.704, 1.957, 14.739], [-13.738, 1.941, 14.706], [-10.985, 1.926, 14.765], [-8.37, 1.955, 14.854], [-13.674, 4.842, 14.794], [-11.029, 4.837, 14.849], [-5.739, 4.804, 14.846], [-0.385, 4.785, 14.769], [-3.045, 4.796, 14.823], [-8.371, 4.8, 14.928], [-15.087, 3.384, 16.109], [-1.694, 0.568, 16.137], [-4.348, 3.363, 16.16], [-9.711, 3.378, 16.24], [-12.371, 0.586, 16.211], [-7.045, 0.569, 16.244], [-5.681, 4.795, 17.425], [-3.015, 1.963, 17.389], [-11.058, 4.82, 17.45], [-8.374, 1.974, 17.473], [-0.358, 4.815, 17.402], [-13.733, 1.998, 17.394], [-8.381, 4.811, 17.502], [-5.684, 1.981, 17.44], [-13.735, 4.8, 17.384], [-11.063, 1.978, 17.455], [-3.012, 4.808, 17.412], [-0.355, 1.969, 17.368], [-9.733, 0.568, 18.79], [-7.018, 3.395, 18.779], [-15.052, 0.56, 18.728], [-12.416, 3.407, 18.753], [-4.336, 0.555, 18.745], [-1.673, 3.379, 18.724], [-5.675, 1.972, 20.037], [-2.996, 4.813, 20.025], [-11.072, 1.991, 20.069], [-8.383, 4.804, 20.066], [-0.346, 1.978, 20.031], [-13.727, 4.831, 20.048], [-8.388, 1.996, 20.07], [-5.68, 4.82, 20.04], [-13.727, 1.973, 20.044], [-11.075, 4.82, 20.065], [-3.0, 1.967, 20.029], [-0.348, 4.801, 20.025], [-9.747, 3.407, 21.374], [-7.042, 0.57, 21.325], [-15.053, 3.394, 21.349], [-12.401, 0.574, 21.371], [-4.314, 3.399, 21.323], [-1.66, 0.552, 21.334], [-5.67, 4.826, 22.592], [-2.987, 1.993, 22.649], [-11.079, 4.817, 22.704], [-8.38, 1.968, 22.667], [-0.343, 4.822, 22.676], [-13.746, 1.966, 22.703], [-8.371, 4.825, 22.66], [-5.667, 1.969, 22.626], [-13.751, 4.843, 22.675], [-11.073, 1.985, 22.72], [-2.992, 4.802, 22.673], [-0.352, 1.976, 22.689]]}}, {"contact_face": "(100)", "contact_strains_percent": [5.2, -0.8], "area_angstrom2": 90.8, "formula": "Ni37Se52Si60Zn52", "electron_barrier_eV": 0.9, "hole_barrier_eV": 1.39, "interface_energy_J_per_m2": 1.11, "k_mesh": [4, 2, 1], "largest_force_eV_per_angstrom": 0.065, "relaxation_settled": true, "thickest_mixed_layer_angstrom": 0.0, "contact_atoms": 97, "contact_atoms_over_3.6_angstrom_from_the_semiconductors": 68, "structure_from_the_learned_potential": {"lattice_angstrom": [[8.015, 0.0, 0.0], [0.0, 11.334, 0.0], [-1.633, 1.657, 40.532]], "species": ["Ni", "Ni", "Ni", "Ni", "Ni", "Ni", "Si", "Si", "Si", "Si", "Si", "Si", "Si", "Si", "Si", "Si", "Si", "Si", "Ni", "Ni", "Ni", "Ni", "Ni", "Ni", "Zn", "Zn", "Zn", "Zn", "Se", "Se", "Se", "Se", "Se", "Se", "Zn", "Zn", "Se", "Se", "Zn", "Zn", "Zn", "Zn", "Zn", "Zn", "Se", "Se", "Se", "Se", "Se", "Se", "Se", "Se", "Zn", "Zn", "Zn", "Zn", "Se", "Se", "Se", "Se", "Zn", "Zn", "Zn", "Zn", "Se", "Se", "Se", "Se", "Zn", "Zn", "Zn", "Zn", "Se", "Se", "Se", "Se", "Zn", "Zn", "Zn", "Zn", "Se", "Se", "Se", "Se", "Zn", "Zn", "Zn", "Zn", "Se", "Se", "Se", "Se", "Zn", "Zn", "Zn", "Zn", "Se", "Se", "Se", "Se", "Zn", "Zn", "Zn", "Zn", "Se", "Se", "Se", "Se", "Zn", "Zn", "Zn", "Zn", "Zn", "Zn", "Se", "Se", "Zn", "Zn", "Se", "Se", "Zn", "Se", "Se", "Se", "Se", "Zn", "Zn", "Zn", "Ni", "Ni", "Ni", "Ni", "Ni", "Ni", "Ni", "Si", "Si", "Si", "Si", "Si", "Si", "Si", "Si", "Si", "Si", "Si", "Si", "Ni", "Ni", "Ni", "Ni", "Ni", "Ni", "Si", "Si", "Si", "Si", "Si", "Si", "Si", "Si", "Si", "Si", "Si", "Si", "Ni", "Ni", "Ni", "Ni", "Ni", "Ni", "Si", "Si", "Si", "Si", "Si", "Si", "Si", "Si", "Si", "Si", "Si", "Si", "Ni", "Ni", "Ni", "Ni", "Ni", "Ni", "Si", "Si", "Si", "Si", "Si", "Si", "Si", "Si", "Si", "Si", "Si", "Si"], "cartesian_positions_angstrom": [[6.008, 1.274, -16.377], [2.0, 1.274, -16.376], [6.005, 8.752, -16.288], [1.996, 8.752, -16.287], [6.01, 5.057, -16.309], [2.0, 5.057, -16.308], [8.012, 5.03, -15.078], [4.005, 5.03, -15.079], [8.007, 8.718, -14.99], [4.0, 8.718, -14.991], [8.012, 1.239, -15.003], [4.004, 1.239, -15.004], [6.009, 10.73, -14.916], [2.001, 10.731, -14.916], [6.006, 3.096, -14.903], [1.998, 3.096, -14.903], [6.0, 6.922, -14.755], [1.991, 6.922, -14.754], [4.005, 10.671, -13.873], [8.012, 10.671, -13.872], [8.01, 3.144, -13.811], [4.003, 3.144, -13.812], [8.001, 6.807, -13.664], [3.994, 6.807, -13.665], [2.002, 3.148, -12.223], [6.009, 3.148, -12.223], [6.016, 7.994, -12.124], [2.009, 7.994, -12.123], [4.005, 4.827, -12.077], [8.012, 4.827, -12.076], [4.012, 9.552, -11.854], [8.019, 9.552, -11.853], [6.012, 1.523, -10.28], [2.005, 1.523, -10.28], [8.018, 11.374, -10.156], [4.011, 11.374, -10.156], [2.002, 7.025, -9.851], [6.009, 7.025, -9.851], [8.012, 5.687, -9.713], [4.005, 5.686, -9.713], [6.011, 2.715, -8.088], [2.004, 2.716, -8.088], [2.005, 8.591, -7.964], [6.012, 8.591, -7.964], [4.008, 10.014, -8.066], [8.015, 10.014, -8.066], [8.014, 4.113, -7.937], [4.007, 4.113, -7.937], [6.011, 7.084, -6.011], [6.011, 1.417, -6.011], [2.004, 7.084, -6.011], [2.004, 1.417, -6.011], [0.0, 0.0, -6.011], [0.0, 5.667, -6.011], [4.007, 0.0, -6.011], [4.007, 5.667, -6.011], [0.0, 9.918, -4.007], [0.0, 4.25, -4.007], [4.007, 9.918, -4.007], [4.007, 4.25, -4.007], [2.004, 2.834, -4.007], [2.004, 8.501, -4.007], [6.011, 2.834, -4.007], [6.011, 8.501, -4.007], [2.004, 1.417, -2.004], [2.004, 7.084, -2.004], [6.011, 1.417, -2.004], [6.011, 7.084, -2.004], [4.007, 5.667, -2.004], [4.007, 0.0, -2.004], [0.0, 5.667, -2.004], [0.0, 0.0, -2.004], [4.007, 4.25, 0.0], [4.007, 9.918, 0.0], [0.0, 4.25, 0.0], [0.0, 9.918, 0.0], [6.011, 8.501, 0.0], [6.011, 2.834, 0.0], [2.004, 8.501, 0.0], [2.004, 2.834, 0.0], [6.011, 7.084, 2.004], [6.011, 1.417, 2.004], [2.004, 7.084, 2.004], [2.004, 1.417, 2.004], [0.0, 0.0, 2.004], [0.0, 5.667, 2.004], [4.007, 0.0, 2.004], [4.007, 5.667, 2.004], [0.0, 9.918, 4.007], [0.0, 4.25, 4.007], [4.007, 9.918, 4.007], [4.007, 4.25, 4.007], [2.004, 2.834, 4.007], [2.004, 8.501, 4.007], [6.011, 2.834, 4.007], [6.011, 8.501, 4.007], [2.004, 1.417, 6.011], [2.004, 7.084, 6.011], [6.011, 1.417, 6.011], [6.011, 7.084, 6.011], [4.007, 5.667, 6.011], [4.007, 0.0, 6.011], [0.0, 5.667, 6.011], [0.0, 0.0, 6.011], [3.986, 4.12, 7.942], [7.992, 4.146, 7.958], [4.011, 10.002, 8.056], [0.013, 10.005, 8.082], [6.021, 8.592, 7.945], [2.012, 8.564, 7.98], [1.975, 2.74, 8.069], [6.0, 2.734, 8.076], [3.985, 5.62, 9.788], [0.028, 5.647, 9.815], [5.995, 6.973, 9.788], [2.011, 7.016, 9.896], [3.934, 11.421, 10.094], [7.955, 11.398, 10.152], [1.966, 1.553, 10.251], [5.983, 1.528, 10.252], [5.554, 8.21, 11.777], [3.644, 9.705, 11.815], [7.773, 9.57, 11.86], [4.32, 4.735, 12.125], [0.276, 4.721, 12.133], [1.757, 8.023, 12.15], [6.267, 3.066, 12.248], [2.262, 3.074, 12.26], [4.505, 6.603, 13.795], [0.445, 6.588, 13.813], [4.272, 2.978, 13.847], [0.248, 2.967, 13.85], [4.318, 10.426, 13.937], [6.472, 8.612, 13.947], [0.247, 10.448, 13.974], [2.448, 6.692, 14.843], [2.276, 2.89, 14.932], [6.282, 2.9, 14.957], [6.448, 6.566, 14.971], [2.288, 10.504, 14.969], [4.321, 1.045, 15.026], [0.318, 1.049, 15.043], [6.272, 10.609, 15.067], [4.374, 8.486, 15.06], [0.511, 8.48, 15.072], [4.386, 4.812, 15.176], [0.351, 4.792, 15.193], [2.371, 4.803, 16.4], [2.421, 8.544, 16.388], [2.336, 1.062, 16.407], [6.369, 4.769, 16.472], [6.42, 8.552, 16.422], [6.338, 1.094, 16.451], [0.398, 8.562, 17.625], [0.379, 4.791, 17.686], [0.344, 1.047, 17.641], [4.413, 8.563, 17.622], [4.355, 4.792, 17.684], [4.333, 1.047, 17.641], [6.372, 10.475, 17.676], [6.392, 6.69, 17.708], [6.364, 2.915, 17.776], [2.369, 10.466, 17.651], [2.385, 6.687, 17.697], [2.36, 2.92, 17.729], [4.385, 6.69, 18.999], [4.352, 2.91, 19.045], [4.371, 10.467, 18.967], [0.382, 6.688, 18.999], [0.373, 2.909, 19.042], [0.373, 10.468, 18.965], [6.388, 6.692, 20.26], [6.372, 2.903, 20.308], [6.38, 10.466, 20.251], [2.381, 6.692, 20.259], [2.365, 2.902, 20.311], [2.372, 10.467, 20.25], [4.373, 8.586, 20.323], [4.372, 4.814, 20.354], [4.366, 1.0, 20.354], [0.368, 8.586, 20.322], [0.371, 4.813, 20.355], [0.368, 1.0, 20.353], [2.373, 4.819, 21.623], [2.368, 0.99, 21.644], [2.371, 8.58, 21.593], [6.38, 4.816, 21.617], [6.377, 0.993, 21.636], [6.38, 8.58, 21.592], [4.377, 4.824, 22.905], [4.374, 0.988, 22.945], [4.375, 8.576, 22.89], [0.369, 4.824, 22.906], [0.366, 0.989, 22.945], [0.368, 8.576, 22.891], [2.369, 6.71, 22.953], [2.37, 2.913, 22.957], [2.367, 10.431, 22.987], [6.376, 6.708, 22.952], [6.377, 2.912, 22.957], [6.374, 10.433, 22.986]]}, "structure_relaxed_in_r2scan": {"lattice_angstrom": [[8.015, 0.0, 0.0], [0.0, 11.334, 0.0], [-1.632, 1.65, 40.506]], "species": ["Ni", "Ni", "Ni", "Ni", "Ni", "Ni", "Si", "Si", "Si", "Si", "Si", "Si", "Si", "Si", "Si", "Si", "Si", "Si", "Ni", "Ni", "Ni", "Ni", "Ni", "Ni", "Zn", "Zn", "Zn", "Zn", "Se", "Se", "Se", "Se", "Se", "Se", "Zn", "Zn", "Se", "Se", "Zn", "Zn", "Zn", "Zn", "Zn", "Zn", "Se", "Se", "Se", "Se", "Se", "Se", "Se", "Se", "Zn", "Zn", "Zn", "Zn", "Se", "Se", "Se", "Se", "Zn", "Zn", "Zn", "Zn", "Se", "Se", "Se", "Se", "Zn", "Zn", "Zn", "Zn", "Se", "Se", "Se", "Se", "Zn", "Zn", "Zn", "Zn", "Se", "Se", "Se", "Se", "Zn", "Zn", "Zn", "Zn", "Se", "Se", "Se", "Se", "Zn", "Zn", "Zn", "Zn", "Se", "Se", "Se", "Se", "Zn", "Zn", "Zn", "Zn", "Se", "Se", "Se", "Se", "Zn", "Zn", "Zn", "Zn", "Zn", "Zn", "Se", "Se", "Zn", "Zn", "Se", "Se", "Zn", "Se", "Se", "Se", "Se", "Zn", "Zn", "Zn", "Ni", "Ni", "Ni", "Ni", "Ni", "Ni", "Ni", "Si", "Si", "Si", "Si", "Si", "Si", "Si", "Si", "Si", "Si", "Si", "Si", "Ni", "Ni", "Ni", "Ni", "Ni", "Ni", "Si", "Si", "Si", "Si", "Si", "Si", "Si", "Si", "Si", "Si", "Si", "Si", "Ni", "Ni", "Ni", "Ni", "Ni", "Ni", "Si", "Si", "Si", "Si", "Si", "Si", "Si", "Si", "Si", "Si", "Si", "Si", "Ni", "Ni", "Ni", "Ni", "Ni", "Ni", "Si", "Si", "Si", "Si", "Si", "Si", "Si", "Si", "Si", "Si", "Si", "Si"], "cartesian_positions_angstrom": [[6.009, 1.272, -16.387], [2.001, 1.272, -16.389], [6.005, 8.751, -16.289], [1.992, 8.75, -16.29], [6.008, 5.079, -16.293], [1.997, 5.079, -16.293], [8.011, 5.025, -15.051], [4.004, 5.025, -15.053], [8.005, 8.704, -14.99], [3.997, 8.704, -14.991], [8.012, 1.234, -14.99], [4.005, 1.234, -14.992], [6.01, 10.744, -14.938], [2.002, 10.743, -14.939], [6.007, 3.09, -14.904], [1.999, 3.09, -14.904], [5.998, 6.942, -14.715], [1.988, 6.942, -14.715], [4.006, 10.646, -13.87], [8.014, 10.646, -13.868], [8.011, 3.14, -13.815], [4.003, 3.14, -13.817], [7.999, 6.795, -13.633], [3.991, 6.795, -13.637], [2.001, 3.151, -12.244], [6.007, 3.151, -12.245], [6.018, 8.009, -12.144], [2.013, 8.009, -12.144], [4.003, 4.815, -12.056], [8.01, 4.814, -12.054], [4.016, 9.543, -11.835], [8.023, 9.541, -11.835], [6.013, 1.524, -10.281], [2.006, 1.524, -10.281], [8.018, 11.382, -10.166], [4.011, 11.382, -10.166], [2.003, 7.03, -9.853], [6.011, 7.029, -9.853], [8.014, 5.691, -9.717], [4.007, 5.692, -9.717], [6.012, 2.715, -8.104], [2.004, 2.715, -8.104], [2.004, 8.596, -7.984], [6.011, 8.596, -7.984], [4.008, 10.017, -8.057], [8.015, 10.017, -8.057], [8.015, 4.116, -7.931], [4.008, 4.116, -7.931], [6.011, 7.084, -6.011], [6.011, 1.417, -6.011], [2.004, 7.084, -6.011], [2.004, 1.417, -6.011], [0.0, 0.0, -6.011], [0.0, 5.667, -6.011], [4.007, 0.0, -6.011], [4.007, 5.667, -6.011], [0.0, 9.918, -4.007], [0.0, 4.25, -4.007], [4.007, 9.918, -4.007], [4.007, 4.25, -4.007], [2.004, 2.834, -4.007], [2.004, 8.501, -4.007], [6.011, 2.834, -4.007], [6.011, 8.501, -4.007], [2.004, 1.417, -2.004], [2.004, 7.084, -2.004], [6.011, 1.417, -2.004], [6.011, 7.084, -2.004], [4.007, 5.667, -2.004], [4.007, 0.0, -2.004], [0.0, 5.667, -2.004], [0.0, 0.0, -2.004], [4.007, 4.25, 0.0], [4.007, 9.918, 0.0], [0.0, 4.25, 0.0], [0.0, 9.918, 0.0], [6.011, 8.501, 0.0], [6.011, 2.834, 0.0], [2.004, 8.501, 0.0], [2.004, 2.834, 0.0], [6.011, 7.084, 2.004], [6.011, 1.417, 2.004], [2.004, 7.084, 2.004], [2.004, 1.417, 2.004], [0.0, 0.0, 2.004], [0.0, 5.667, 2.004], [4.007, 0.0, 2.004], [4.007, 5.667, 2.004], [0.0, 9.918, 4.007], [0.0, 4.25, 4.007], [4.007, 9.918, 4.007], [4.007, 4.25, 4.007], [2.004, 2.834, 4.007], [2.004, 8.501, 4.007], [6.011, 2.834, 4.007], [6.011, 8.501, 4.007], [2.004, 1.417, 6.011], [2.004, 7.084, 6.011], [6.011, 1.417, 6.011], [6.011, 7.084, 6.011], [4.007, 5.667, 6.011], [4.007, 0.0, 6.011], [0.0, 5.667, 6.011], [0.0, 0.0, 6.011], [3.981, 4.115, 7.926], [7.988, 4.147, 7.945], [4.012, 10.007, 8.047], [0.015, 10.012, 8.084], [6.022, 8.598, 7.968], [2.013, 8.568, 8.007], [1.966, 2.738, 8.086], [5.998, 2.732, 8.094], [3.973, 5.607, 9.787], [0.016, 5.648, 9.814], [5.98, 6.971, 9.787], [2.003, 7.012, 9.9], [3.931, 11.44, 10.101], [7.947, 11.404, 10.187], [1.957, 1.56, 10.259], [5.983, 1.534, 10.262], [5.496, 8.17, 11.808], [3.638, 9.723, 11.792], [7.752, 9.518, 11.84], [4.298, 4.727, 12.1], [0.266, 4.715, 12.106], [1.751, 8.048, 12.163], [6.271, 3.092, 12.266], [2.261, 3.098, 12.274], [4.537, 6.591, 13.815], [0.457, 6.581, 13.822], [4.29, 2.973, 13.846], [0.273, 2.964, 13.853], [4.33, 10.424, 13.934], [6.469, 8.602, 13.941], [0.268, 10.443, 13.942], [2.47, 6.702, 14.846], [2.295, 2.879, 14.938], [6.302, 2.894, 14.967], [6.469, 6.552, 14.995], [2.306, 10.496, 15.007], [4.329, 1.047, 15.011], [0.331, 1.049, 15.027], [6.289, 10.619, 15.058], [4.348, 8.491, 15.04], [0.537, 8.496, 15.04], [4.408, 4.791, 15.172], [0.332, 4.77, 15.191], [2.369, 4.804, 16.401], [2.409, 8.536, 16.412], [2.341, 1.058, 16.421], [6.373, 4.763, 16.507], [6.422, 8.558, 16.408], [6.344, 1.089, 16.463], [0.395, 8.561, 17.634], [0.383, 4.784, 17.702], [0.349, 1.048, 17.66], [4.409, 8.559, 17.622], [4.353, 4.783, 17.698], [4.338, 1.05, 17.661], [6.378, 10.478, 17.668], [6.392, 6.699, 17.703], [6.37, 2.902, 17.793], [2.368, 10.464, 17.654], [2.38, 6.682, 17.699], [2.368, 2.915, 17.73], [4.385, 6.692, 18.995], [4.352, 2.911, 19.065], [4.371, 10.462, 18.962], [0.375, 6.688, 19.002], [0.38, 2.908, 19.062], [0.37, 10.465, 18.969], [6.382, 6.692, 20.257], [6.373, 2.906, 20.32], [6.379, 10.462, 20.239], [2.379, 6.695, 20.254], [2.366, 2.902, 20.325], [2.374, 10.461, 20.241], [4.371, 8.586, 20.298], [4.377, 4.824, 20.345], [4.367, 0.992, 20.333], [0.367, 8.586, 20.298], [0.375, 4.819, 20.347], [0.374, 0.992, 20.336], [2.375, 4.835, 21.607], [2.373, 0.98, 21.614], [2.369, 8.58, 21.565], [6.38, 4.828, 21.604], [6.378, 0.985, 21.602], [6.376, 8.58, 21.561], [4.376, 4.823, 22.896], [4.376, 0.984, 22.923], [4.374, 8.578, 22.861], [0.369, 4.824, 22.895], [0.367, 0.984, 22.922], [0.368, 8.578, 22.86], [2.371, 6.721, 22.937], [2.374, 2.913, 22.916], [2.368, 10.428, 22.957], [6.378, 6.717, 22.933], [6.38, 2.911, 22.916], [6.375, 10.431, 22.95]]}}], "notes_on_the_results": {"notes": ["the search could add or remove atoms at the chemical potentials given, as if from a reservoir, and the interface energy includes what that gained; had the two crystals been their only source, with pure elements left over, the same cells would give 1.50 J/m², or less if those elements reacted in turn", "the calculated gap is 0.2 to 0.4 eV narrower than the measured one"]}, "run_times": ["structure search with the learned potential PET-MAD, 4 runs (96 to 201 atoms): 675 to 1,016 s each on 16 vCPUs (AMD EPYC).", "r²SCAN relaxation in our DFT code, 2 runs (199 to 201 atoms): 356 to 403 s each on 16 vCPUs (AMD EPYC).", "r²SCAN single point in our DFT code (199 atoms): 729 s on 60 vCPUs (AMD EPYC).", "r²SCAN single point in our DFT code (201 atoms): 145 s on 60 vCPUs (Intel Xeon)."]}